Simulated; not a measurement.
{"formula": "Cs2AuICl6", "space_group": "I4/mmm", "property": "effective masses", "method": {"name": "r²SCAN+rVV10 without spin–orbit coupling or phonons, as the bare bands' conductivity masses, averaged over each edge's carriers at 300 K", "program": "The DFT code and BoltzTraP2 26.3.1", "known_error": "We have no test on the edges of a gap that may lie between d levels, whose masses depend strongly on the functional."}, "notes": ["A carrier's mass is the harmonic mean over directions.", "The distance to the next band is the least at one k-point, among the states within 0.1 eV of the edge.", "Spin–orbit coupling on its heavy atoms can change the masses markedly.", "Coordinates of k are in the reciprocal axes of the conventional cell.", "The remaining notes are on the crystal's structure and ground state.", "The ground state's two gaps alone don't show whether spin–orbit coupling has inverted the bands.", "With spin–orbit coupling a gap in r²SCAN+rVV10 is usually too narrow, unless the bands are inverted, so it needn't be nearer the real one than the gap without."], "caution": "The crystal's structure or ground state is in some doubt; see the notes after the results.", "values": {"electron_mass_mₑ": 0.25, "electron_masses_by_direction_mₑ": {"in the ab plane": 0.17, "along c": 3.3}, "electron_density_of_states_mass_mₑ": 1.3, "effective_density_of_conduction_states_at_300_K_per_cm3": 3.5e+19, "conduction_bottom_at": "Γ", "distance_to_the_next_conduction_band_eV": 0.0, "hole_mass_mₑ": 0.12, "hole_masses_by_direction_mₑ": {"in the ab plane": 0.082, "along c": 0.96}, "hole_density_of_states_mass_mₑ": 0.27, "effective_density_of_valence_states_at_300_K_per_cm3": 3.4e+18, "valence_top_at": "near k = (0, 0, 0.6)", "distance_to_the_next_valence_band_eV": 1.4}, "structure": {"cell": {"a": 7.567, "c": 11.327}, "sites": [["Cs", "4d", 0, 0.5, 0.25], ["Au", "2a", 0, 0, 0], ["I", "2b", 0, 0, 0.5], ["Cl", "4e", 0, 0, 0.2052], ["Cl", "8h", 0.2578, 0.2578, 0]], "relaxed_in": "r²SCAN+rVV10", "starting_structure": "a calculated one from the Alexandria database"}, "ground_state": {"method": "r²SCAN+rVV10", "program": "dft", "energy_above_hull_meV_per_atom": 72, "magnetic_order": "none"}, "notes_on_the_results": {"notes": ["Two bands meet at the conduction bottom, to within 5 meV.", "The remaining notes are on the crystal's structure and ground state.", "In r²SCAN+rVV10, a gap as narrow as this crystal's is often half the real one, or less."]}, "run_times": {"this_property": ["r²SCAN+rVV10 single point with band energies, 2 runs (10 atoms, 75 k-points): 13 s (bands at 2 k-points) and 14 s (bands at 27 k-points) on 4 vCPUs (Intel Xeon).", "r²SCAN+rVV10 single point with band energies, 5 runs (10 atoms, 75 k-points): from 11 s (bands at 249 k-points) to 19 s (bands at 320 k-points) on 16 vCPUs (Intel Xeon), summing to 74 s.", "BoltzTraP2, band interpolation and Boltzmann transport (10 atoms, 3 bands, 639 irreducible k-points): 12 s on 4 vCPUs (Intel Xeon).", "Together these used 22 vCPU-minutes."]}}